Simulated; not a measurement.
{"formula": "BaMn3Ge2", "space_group": "P6_3/mmc", "property": "relaxed structure and formation energy", "method": {"name": "r²SCAN", "program": "dft", "known_error": "On magnetic metals in our tests, it missed measured formation enthalpies by 0.08 eV per atom and volumes by 2% on average. Its competing phases and elements may have used any of our builds. Put on one zero, their energies agreed within 0.13 meV per atom in nine of ten, but about one magnetic run in fifty ended in another state."}, "notes": ["The hull is built from a list of measured and predicted phases of these elements, in the same method. Most of those were relaxed by a learned potential and then loosely by DFT, which in a few left the potential's cell as it was.", "In our tests the cohesive energies of 22 transition metals missed by 0.4 eV per atom on average, and a compound carries its elements' errors in proportion.", "The states at the Fermi level are averaged over about 0.1 eV.", "A label such as Mn1 counts that element's sites, in the structure's order.", "The formation energy is relative to bcc Ba, antiferromagnetic δ-Mn (lower in r²SCAN than its usual form) and diamond Ge.", "Our list of phases has no other structure of this formula, so none was compared.", "r²SCAN can give a metal moments that are too large, or that the real one lacks, and can choose the wrong order.", "r²SCAN's large moments on Mn made several metals' volumes over 5% too large in our tests."], "caution": "Some of these results are doubtful; see the notes after them.", "structure": {"cell": {"a": 4.349, "c": 15.722}, "sites": [["Ba", "2b", 0, 0, 0.25], ["Mn", "2a", 0, 0, 0], ["Mn", "4f", "1/3", "2/3", 0.0651], ["Ge", "4f", "1/3", "2/3", 0.6032]], "relaxed_in": "r²SCAN", "before_relaxation": {"source": "a guess, made by putting other elements into a known structure and scaling its cell", "space_group": "P6_3/mmc", "cell": {"a": 4.19, "c": 15.662}, "sites": [["Ba", "2b", 0, 0, 0.25], ["Mn", "2a", 0, 0, 0], ["Mn", "4f", "1/3", "2/3", 0.0765], ["Ge", "4f", "1/3", "2/3", 0.58]]}}, "values": {"formation_energy_eV_per_atom": -0.372, "energy_above_hull_meV_per_atom": 38, "cohesive_energy_eV_per_atom": 3.62, "band_gap_eV": 0.0, "states_at_fermi_level_per_eV_per_atom": 0.34, "unenhanced_sommerfeld_coefficient_mJ_per_K2_per_mol_of_atoms": 0.79, "density_g_per_cm3": 5.77, "volume_Å3_per_atom": 21.46, "magnetic_order": "ferrimagnetic", "kind_of_order_is_decided_in_this_method": false, "net_moment_μB_per_formula_unit": 3.63, "dimensions_of_bonding": 3, "is_polar": false, "nearest_neighbours_Å": {"Mn–Ge": 2.58, "Mn–Mn": 2.71, "Ba–Ge": 3.41}, "neighbours": {"Ba": "6 Ge at 3.41 Å and 8 Mn (6 at 3.84 and 2 at 3.93 Å)", "Mn1": "6 Mn at 2.71 Å and 6 Ge at 2.99 Å", "Mn2": "4 Ge (3 at 2.58 and 1 at 2.65 Å), 3 Mn at 2.71 Å and 3 Ba at 3.84 Å [3 more Mn at 3.24 Å]", "Ge": "7 Mn (3 at 2.58, 1 at 2.65 and 3 at 2.99 Å) and 3 Ba at 3.41 Å"}, "lowest_mixture_of_other_formulas": [{"formula": "BaMn2Ge2", "space_group": "I4/mmm", "share_of_atoms": 0.833, "formation_energy_eV_per_atom": -0.492, "structure_is_from": "the Materials Project"}, {"formula": "Mn", "share_of_atoms": 0.167}], "energy_above_that_mixture_meV_per_atom": 38}, "notes_on_the_results": {"notes": ["DFT reaches this structure both by itself and after a learned potential has taken the relaxation's first steps. No distortion of lower symmetry was looked for, except any that an order of spins or orbitals brings, so the crystal may be unstable against one.", "The magnetic order is undecided, since the lowest states are too close to rank with confidence."]}, "run_times": {"relaxation_and_ground_state": ["The learned potential PET-OMat, first guess at the structure, which DFT may not use (12 atoms): 8 s on 4 vCPUs (Intel Xeon).", "r²SCAN single point, 7 runs (12 atoms, spin-polarised): from 17 s to 28 s (both of those: 243 k-points, light settings) on 4 vCPUs (AMD EPYC), summing to 2.6 min.", "r²SCAN single point, 17 runs (spin-polarised): from 9 s (12 atoms, 243 k-points, light settings) to 51 s (24 atoms, 180 k-points) on 16 vCPUs (AMD EPYC), summing to 5.2 min.", "r²SCAN relaxation, 6 runs (spin-polarised): from 12 s (12 atoms, 98 k-points, 7 steps) to 51 s (24 atoms, 80 k-points, 7 steps) on 16 vCPUs (AMD EPYC), summing to 2.5 min.", "r²SCAN single point with band energies (12 atoms, 576 k-points, bands at 101 k-points, spin-polarised): 29 s on 16 vCPUs (AMD EPYC).", "Together these used 2.4 vCPU-hours."]}}